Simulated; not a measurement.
{"formula": "Pd4CuSn", "space_group": "C2/m", "property": "Bader charges", "method": {"name": "r²SCAN, with Bader's analysis of the density", "program": "our DFT code", "known_error": "In our tests on over 100 crystals, our DFT code's and VASP's mean charges of an element differed by 0.01 e in the median, and by about 0.3 e at most, in perchlorates, where our DFT code's match a calculation with all the electrons."}, "notes": ["A Bader charge is not an oxidation state: in a salt it's usually smaller, and in an alloy it also counts how the atoms share the space.", "Our own script averages the atoms' charges, and gives any maximum of the density on a bond between two like atoms of a non-metal or metalloid to those atoms.", "Electrons between the atoms, as in an electride, count as an atom's unless the density has a maximum there.", "The values leave out spin–orbit coupling."], "structure": {"cell": {"a": 8.926, "b": 3.794, "c": 5.668, "beta": 108.48}, "sites": [["Pd", "4i", 0.334, 0, 0.163], ["Pd", "4i", 0.3412, 0, 0.6761], ["Cu", "2a", 0, 0, 0], ["Sn", "2c", 0, 0, 0.5]], "relaxed_in": "r²SCAN", "starting_structure": "a calculated one from the Alexandria database"}, "values": {"mean_charges_e": {"Pd": -0.27, "Cu": 0.23, "Sn": 0.84}, "mean_basin_volumes_Å3": {"Pd": 16.0, "Cu": 11.7, "Sn": 15.3}}, "ground_state": {"method": "r²SCAN", "program": "our DFT code", "energy_above_hull_meV_per_atom": 53, "magnetic_order": "none"}, "run_times": {"this_property": ["Our DFT code, r²SCAN single point with Bader charges (6 atoms, 972 k-points): 83 s on 4 vCPUs (Intel Xeon)."]}}